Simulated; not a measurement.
{"formula": "Ho3Ni6Ga2", "space_group": "Im-3m", "property": "orbital make-up of the electronic states", "method": {"name": "r²SCAN, with Löwdin's projections of the states", "program": "our DFT code", "known_error": "In our tests on 61 crystals, our DFT code and VASP agreed within 0.05 eV on a centre and 1 point on a share nine times in ten, but another choice of orbitals often changes a share by 10 to 60% of itself, and typically moves a centre by 0.1 eV, or by 0.3 for an early metal's d and 0.7 for a metal's p."}, "notes": ["Our DFT code projects the states on free atoms' orbitals, made orthogonal by Löwdin's method, and our own script averages over energy, so counts and shares are approximate.", "A shell's centre is the mean energy of the middle 80% of its filled states, over all its element's atoms, and its marks are the means around their 10% and 90% points. Its count includes its share of the bonds, so a formally empty shell has one too.", "Energies are from the Fermi level, and states are counted down to −12 eV, or −17 for Ho 5d, Ga 4s and Ga 4p. A shell may have gaps between its marks, so its centre is a mean and needn't be a level. Weight in a distant band can pull a mark far out, and the centre too.", "Densities of states are of both spins, and are converged to about 5%, except beside narrow peaks and in dips. Those at the Fermi level are averaged over about 0.1 eV, so beside a steep edge they take in its tail.", "The rest of the states lies in shells that aren't named, such as most elements' outer s, or in no orbital, as between the atoms. Most metals' empty p shells aren't projected on, so their neighbours' counts and shares take in part of that weight.", "The d shell of Ho is wide enough to take in part of the neighbours' states, so its weight in the filled states and at the Fermi level can be too high.", "The remaining notes are on the crystal's structure and ground state.", "Ho is calculated as trivalent, with its 4f electrons held in the core, so their moment and levels are left out. Its PAW file is pslibrary's, regenerated with an added f projector that was set by agreement with VASP."], "values": {"filled_shells": {"Ho 5d": {"electrons_per_atom": 2.3, "centre_eV": -2.52, "lower_mark_eV": -5.8, "upper_mark_eV": -0.5}, "Ni 3d": {"electrons_per_atom": 8.9, "centre_eV": -2.03, "lower_mark_eV": -3.4, "upper_mark_eV": -1.0}, "Ga 4s": {"electrons_per_atom": 1.2, "centre_eV": -7.39, "lower_mark_eV": -8.7, "upper_mark_eV": -3.0}, "Ga 4p": {"electrons_per_atom": 2.5, "centre_eV": -3.35, "lower_mark_eV": -5.5, "upper_mark_eV": -0.8}}, "states_at_the_fermi_level_per_eV_per_atom": 0.61, "mean_states_per_eV_per_atom_in_ranges_from_the_fermi_level": {"−1.5 to 0 eV": 1.29, "−0.3 to 0 eV": 0.56, "0 to 0.3 eV": 0.54, "0 to 1.5 eV": 0.56}, "shares_at_the_fermi_level_percent": {"Ni 3d": 37, "Ho 5d": 30, "Ga 4p": 18, "Ga 4s": 1, "the rest": 13}, "states_at_the_fermi_level_per_eV_per_atom_of_its_element": {"Ho 5d": 0.68, "Ni 3d": 0.42, "Ga 4s": 0.041, "Ga 4p": 0.61}}, "structure": {"cell": {"a": 8.793}, "sites": [["Ho", "12e", 0.2931, 0, 0], ["Ni", "24h", 0, 0.336, 0.336], ["Ga", "8c", 0.25, 0.25, 0.25]], "relaxed_in": "r²SCAN", "starting_structure": "a calculated one from the Materials Project"}, "ground_state": {"method": "r²SCAN", "program": "our DFT code", "energy_above_hull_meV_per_atom": 0, "magnetic_order_without_4f_moments": "none"}, "notes_on_the_results": {"notes": ["Within 1.5 eV of the Fermi level the density of states, per eV and atom and averaged over about 0.1 eV, is highest (3.02) at −1.20 eV. It stays above half of that from −2.83 to −0.93 eV, which reaches beyond those 1.5 eV. Within 1.5 eV of the Fermi level it is lowest (0.17) at +1.10 eV."]}, "run_times": {"this_property": ["Our DFT code, r²SCAN single point with density of states (22 atoms, 6×6×6 k-mesh, 11×11×11 k-mesh for the density of states): 34 s on 16 vCPUs (AMD EPYC)."]}}